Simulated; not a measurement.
{"formula": "BeO", "space_group": "P6_3mc", "property": "sound speeds, the Debye temperature, and rough estimates of the thermal conductivity", "method": {"name": "Christoffel's equation for sound, starting from the crystal as relaxed in vdW-DF2", "program": "VASP 6.6.1", "run_in": "vdW-DF2", "by_quantity": ["Debye temperature, longitudinal speed of sound, transverse speed of sound: vdW-DF2, from the elastic constants"], "in_general": "The elastic constants, from strained cells in the ground state's own method, give the speeds and the Debye temperature. Cahill's model gives the conductivity of a glass, and Slack's formula a rough one for the crystal, with no scattering calculated and the anharmonicity guessed from Poisson's ratio. In our test on 51 measured crystals, with r²SCAN's elastic constants, Slack's was typically off by a factor of 2.6, either way. The ground state's own program gives the stresses. Our own scripts fit the elastic constants to them, and apply the published formulas."}, "structure": {"cell": {"a": 2.735, "c": 4.45}, "sites": [["Be", "2b", "1/3", "2/3", 0], ["O", "2b", "1/3", "2/3", 0.3773]], "relaxed_in": "vdW-DF2", "starting_structure": "a measured one from the Crystallography Open Database"}, "values": {"longitudinal_sound_speed_of_a_polycrystal_in_km/s": 12.03, "shear_sound_speed_of_a_polycrystal_in_km/s": 7.44, "Debye_mean_of_the_sound_speeds_in_km/s": 8.19, "highest_sound_speed_in_any_direction_in_km/s": 12.68, "lowest_sound_speed_in_any_direction_in_km/s": 6.99, "acoustic_impedance_of_a_polycrystal_in_MRayl": 34.7, "Debye_temperature_from_the_elastic_constants_in_K": 1263, "least_lattice_thermal_conductivity_at_300_K_by_Cahill's_model_in_W/(m_K)": 1.92, "lattice_thermal_conductivity_at_300_K_by_Slack's_formula_in_W/(m_K)": 136.2}, "notes_on_the_results": {"notes": ["Sound, from the elastic constants by VASP's vdW-DF2: in a polycrystal 12.03 km/s lengthwise and 7.44 in shear, from a bulk modulus of 204 GPa, a shear modulus of 159 GPa and a density of 2.88 g/cm³. Its acoustic impedance is 34.7 MRayl.", "The three waves' speeds in km/s are 12.27, 7.52 and 6.99 along a; 12.68, 6.99 and 6.99 along c. Over all directions they range from 6.99 to 12.68.", "Debye temperature: 1263 K, from a mean speed of 8.19 km/s, which is over the single crystal's directions and weights the slowest waves most.", "Cahill's model gives 1.92 W/(m K) at 300 K for the conductivity that its lattice would have as a glass, which is roughly the least that it could have.", "Slack's formula gives 140 W/(m K) at 300 K, for 4 atoms in the primitive cell and a Grüneisen parameter of 1.25, which is only guessed from Poisson's ratio, 0.19. No scattering of phonons was calculated."]}, "run_times": {"this_calculation": ["The learned potential PET-OMat, finite-difference Hessian to precondition DFT's relaxation, 4 runs (4 atoms): 9 s each on 4 vCPUs (AMD EPYC), summing to 36 s.", "VASP, vdW-DF2 relaxation in a fixed cell for the elastic constants, 4 runs (4 atoms, 847 k-points): from 20 s (2 steps) to 54 s (3 steps) on 16 vCPUs (AMD EPYC), summing to 2.3 min.", "Together these used 40 vCPU-minutes."]}}